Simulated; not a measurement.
{"formula": "La3Pd2In3", "space_group": "P-62m", "property": "electric field gradients and quadrupole couplings", "method": {"name": "r²SCAN", "program": "our DFT code", "known_error": "In our tests on 74 crystals, 83 quadrupole couplings of various elements lay typically 10% from the measured ones, and within 25% four times in five, though small ones can be far off."}, "notes": ["The gradients are for atoms at rest. Vzz is the tensor's principal value of largest size. A coupling is the size of eQVzz/h, for the isotope's tabulated quadrupole moment Q (Stone, IAEA, INDC(NDS)-0833, 2021).", "Spin–orbit coupling is left out, which can move the gradients at and beside In. In our tests it moved some heavy elements' by next to nothing, and Bi's in Bi₂Se₃ by over half.", "The gradient at Pd is what is left of large parts that cancel. In our repeats of gradients over 0.3 × 10²¹ V/m² that passed our other checks, our DFT code's and VASP's sizes differed by over a quarter at 3 of 36 sites of Pd and 12 of 55 of Pt."], "caution": "Some of these results are doubtful; see the notes after them.", "values": {"sites": {"La": {"Vzz_1e21_V_per_m2": -3.06, "asymmetry": 0.61, "isotope": "139La", "quadrupole_coupling_size_MHz": 15.2, "highest_NQR_line_MHz": 3.14}, "Pd": {"Vzz_1e21_V_per_m2": 12.7, "asymmetry": 0.0, "isotope": "105Pd", "quadrupole_coupling_size_MHz": 203, "highest_NQR_line_MHz": 61.0}, "In": {"Vzz_1e21_V_per_m2": -9.86, "asymmetry": 0.4, "Vzz_axis": "at right angles to c", "isotope": "115In", "quadrupole_coupling_size_MHz": 184, "highest_NQR_line_MHz": 30.3}}}, "structure": {"cell": {"a": 7.863, "c": 3.969}, "sites": [["La", "3f", 0.4145, 0, 0], ["Pd", "2d", "1/3", "2/3", 0.5], ["In", "3g", 0.7696, 0, 0.5]], "relaxed_in": "r²SCAN", "starting_structure": "a calculated one from the Alexandria database"}, "ground_state": {"method": "r²SCAN", "program": "our DFT code", "energy_above_hull_meV_per_atom": 50, "magnetic_order": "none"}, "notes_on_the_results": {"notes": ["By Löwdin's projections, In's p orbital along the axis of Vzz holds 0.81 electrons, and the two across it 0.67 each on average. These counts move charge from anions to cations, so they compare only between sites with like neighbours, and to about 0.03 electron. In our tests an imbalance of under 0.2 electron followed the gradient poorly.", "At La and Pd, a coarser mesh of k-points may change the gradient by up to a quarter, or by 0.04 × 10²¹ V/m² where it is small."]}, "run_times": {"this_property": ["Our DFT code, r²SCAN single point with electric field gradients (8 atoms, 2,541 k-points): 25 s on 16 vCPUs (AMD EPYC).", "Our DFT code, r²SCAN single point with electric field gradients (8 atoms, 1,024 k-points): 36 s on 4 vCPUs (AMD EPYC).", "Our DFT code, r²SCAN single point (8 atoms, 637 k-points): 37 s on 4 vCPUs (AMD EPYC).", "Together these used 12 vCPU-minutes."]}}